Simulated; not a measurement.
{"formula": "FePt5", "space_group": "Cmmm", "property": "surface energy and work function", "of": {"face": "(0 1 0)", "termination": "2 Pt, with FePt at 1.90 Å beneath it as cut"}, "method": {"name": "r²SCAN on a slab", "program": "dft", "known_error": "In our r²SCAN tests on four faces of Fe and Ni, work functions were 0.25 to 1.0 eV too low, and Fe's mean surface energy matched measurement; other magnets' are untested."}, "notes": ["The slab was started in the crystal's magnetic order, and no other was tried at the face.", "The surface stress is rough: in our test on one face of a metal, it went from 0.8 to 1.9 N/m with the mesh and the thickness.", "The moments are sizes, for each element's outermost atoms, however deep those lie. Each is within a sphere whose radius is about 0.4 of its atom's shortest bond, so a change in that bond at the face changes the value by that alone.", "The cut breaks 52.3 Pt–Pt (2.79 to 2.87 Å) bonds per nm², for the two new faces together.", "The slab is bare and stoichiometric. A learned potential (PET-OMat) chose its cut and starting positions, from which r²SCAN relaxed it. A reconstruction may have been missed, and no other thickness was tried.", "The values leave out spin–orbit coupling.", "The remaining notes are on the crystal's structure and ground state.", "r²SCAN can give a metal moments that are too large, or that the real one lacks, and can choose the wrong order."], "structure": {"cell": {"a": 3.888, "b": 11.696, "c": 3.931}, "sites": [["Fe", "2a", 0, 0, 0], ["Pt", "2c", 0.5, 0, 0.5], ["Pt", "4i", 0, 0.3404, 0], ["Pt", "4j", 0, 0.1646, 0.5]], "relaxed_in": "r²SCAN", "starting_structure": "a calculated one from the Open Quantum Materials Database", "slab": {"atoms": 12, "thickness_A": 11.7, "surface_cell": {"a": 3.89, "b": 3.93, "gamma": 90.0}}}, "values": {"surface_energy_J_per_m2": 1.87, "work_function_eV": 5.36, "tensile_surface_stress_averaged_over_directions_N_per_m": 2.5, "outer_atoms_move_out_from_slab_middle_A": {"Pt": -0.05}, "moment_within_spheres_of_topmost_atoms_μB": {"Pt": 0.34, "Fe": 3.58}, "their_moment_within_spheres_in_the_crystal_μB": {"Pt": 0.35, "Fe": 3.56}}, "ground_state": {"method": "r²SCAN", "program": "dft", "energy_above_hull_meV_per_atom": 0, "magnetic_order": "ferromagnetic"}, "run_times": {"this_property": ["The learned potential PET-OMat, first guess at the structure, which DFT may not use (6 atoms): 6 s on 4 vCPUs (AMD EPYC).", "The learned potential PET-OMat, screening and relaxations of candidate slabs, 3 runs (at most 96 atoms): from 17 s (1 face) to 2.3 min (13 faces) on 16 vCPUs (AMD EPYC), summing to 3.5 min.", "r²SCAN relaxation in a fixed cell (30 atoms, 35 k-points, spin-polarised, cell with vacuum, 4 steps): 6 s on one H100 GPU.", "r²SCAN relaxation in a fixed cell (12 atoms, 100 k-points, spin-polarised, cell with vacuum, 5 steps): 44 s on 4 vCPUs (AMD EPYC 9R45).", "r²SCAN single point (30 atoms, 80 k-points, spin-polarised, cell with vacuum): 6 s on one H100 GPU.", "r²SCAN single point, 3 runs (spin-polarised): from 77 s (6 atoms, 2,352 k-points) to 3.1 min (12 atoms, 196 k-points, cell with vacuum) on 4 vCPUs (Intel Xeon), summing to 6.6 min.", "r²SCAN relaxation in a fixed cell (18 atoms, 60 k-points, spin-polarised, cell with vacuum, 4 steps): 70 s on 16 vCPUs (AMD EPYC).", "r²SCAN single point, 2 runs (spin-polarised): 26 s (6 atoms, 3,332 k-points) and 82 s (18 atoms, 196 k-points, cell with vacuum) on 16 vCPUs (AMD EPYC).", "Together these used 2.2 vCPU-hours and 12 s of an H100.", "These runs were for 3 cuts of its faces together."]}}